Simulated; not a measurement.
{"formula": "CaO2", "space_group": "Pna2_1", "property": "surface energy and band edges", "of": {"face": "(0 0 1)", "terminations": ["O, with Ca at 0.63 Å beneath it as cut", "O, with Ca at 0.56 Å beneath it as cut"]}, "method": {"name": "r²SCAN on a slab", "program": "dft"}, "notes": ["The cut breaks 15.9 Ca–O (2.41 to 2.45 Å) bonds per nm², for the two new faces together.", "The slab's two sides differ, so its energy and stress are their means, and any pair of numbers is in the order of the terminations.", "The slab is bare and stoichiometric. A learned potential (PET-OMat) chose its cut.", "The remaining notes are on the crystal's structure and ground state.", "The gap in r²SCAN is typically 20 to 30% too narrow, by our tests."], "caution": "Some of these results are doubtful; see the notes after them.", "values": {"mean_surface_energy_J_per_m2": null, "ionisation_energy_eV": null, "electron_affinity_eV": null}, "structure": {"cell": {"a": 7.035, "b": 3.581, "c": 5.908}, "sites": [["Ca", "4a", 0.1264, 0.1534, 0], ["O", "4a", 0.081, 0.3492, 0.3933], ["O", "4a", 0.1653, 0.1592, 0.5946]], "relaxed_in": "r²SCAN", "starting_structure": "a calculated one from the Open Quantum Materials Database", "slab": {"atoms": 36, "thickness_A": 17.7, "surface_cell": {"a": 3.58, "b": 7.04, "gamma": 90.0}}}, "ground_state": {"method": "r²SCAN", "program": "dft", "energy_above_hull_meV_per_atom": 0, "magnetic_order": "none"}, "notes_on_the_results": {"notes": ["As cut, the slab has an electric field inside, from a polar cut or from charge that passes between its sides, and it wasn't relaxed. Another termination of this face needn't have one. Such a field tilts a slab's levels, and makes its energy depend on its thickness. So its figures are unreliable, and none is given as a value."], "on_the_method": {"known_error": "None applies, since it gives no value."}}, "run_times": {"this_property": ["The learned potential PET-OMat, first guess at the structure, which DFT may not use (12 atoms): 7 s on 4 vCPUs (AMD EPYC).", "The learned potential PET-OMat, screening and relaxations of candidate slabs, 4 runs (at most 128 atoms): from 88 s (1 face) to 9.9 min (13 faces) on 16 vCPUs (AMD EPYC), summing to 16 min.", "r²SCAN single point, 8 runs (cell with vacuum): from 15 s (36 atoms, 18 k-points) to 35 s (84 atoms, 8 k-points) on 16 vCPUs (AMD EPYC), summing to 2.9 min.", "r²SCAN single point, 9 runs: from 8 s (12 atoms, 90 k-points) to 44 s (48 atoms, 6 k-points, cell with vacuum) on 4 vCPUs (AMD EPYC), summing to 3.1 min.", "r²SCAN relaxation in a fixed cell, 8 runs (cell with vacuum): from 10 s (24 atoms, 15 k-points, 4 steps) to 37 s (84 atoms, 6 k-points, 4 steps) on 16 vCPUs (AMD EPYC), summing to 3.1 min.", "r²SCAN single point with band energies, 4 runs (cell with vacuum): from 40 s (36 atoms, 24 k-points, bands at 37 k-points) to 90 s (84 atoms, 8 k-points, bands at 18 k-points) on 16 vCPUs (AMD EPYC), summing to 4.5 min.", "r²SCAN single point with band energies, 2 runs (12 atoms, bands at 1 k-point): 7 s (32 k-points) and 7 s (54 k-points) on 4 vCPUs (AMD EPYC).", "HSE06 single point with band energies (12 atoms, 32 k-points, bands at 7 k-points): 22 s on 16 vCPUs (AMD EPYC).", "HSE06 single point, 4 runs (cell with vacuum): from 29 s (24 atoms, 12 k-points) to 2.0 min (60 atoms, 6 k-points) on 16 vCPUs (AMD EPYC), summing to 4.2 min.", "Together these used 8.5 vCPU-hours.", "These runs were for 5 cuts of its faces together."]}}